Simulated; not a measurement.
{"material": "amorphous B₀.₉Al₀.₁O₁.₅ on monolayer WS₂", "family": "amorphous insulators on monolayer channels", "design": {"channel": "WS2", "host": "B", "guest": "Al", "share": 0.1, "nitrogen": 0}, "what": "band alignment of amorphous B₀.₉Al₀.₁O₁.₅ and monolayer WS₂, as the mean of 7 stacks", "method": "A stack is periodic, with one perfect trigonal prismatic sheet of 12 formula units between the two faces of a film of the insulator. The film was melted and quenched alone by the learned potential PET-MAD, with every mass set to 25 u, and four hydrogens on each face, which extra anions balance (two H₂O in an oxide). Restraints kept it within 21 Å, the anions apart, and each hydrogen on an anion near its face. That potential, with D3's dispersion, laid the sheet on the film and set the stack's height. Then r²SCAN+rVV10 relaxed its atoms for up to about eight steps at Γ, and r²SCAN at one other k-point lined up the sheet and the film's middle by the potentials at their atoms. The insulator's edges are medians over 6 cells of the glass alone, which PET-MAD quenched and r²SCAN relaxed. They are from PBE0 with 1/ε∞ of exact exchange, in one snapshot of PET-MAD's zero-point and 300 K vibrations. The sheet is cut from the 2H crystal, as r²SCAN+rVV10 relaxes that. Its edges are the free sheet's in HSE06, each moved as spin–orbit coupling moves r²SCAN's. The code is our DFT code, but for the crystal, the spin–orbit shifts and the glass's ε∞, which are VASP's. VASP is version 6.6.1, in our patched build r9 for the channel, and its unpatched build for the permittivity. Stacks and cells of the glass are tested by their structures, with limits of our own, and those that fail are left out of the means. A stack fails if its film flew apart in the melt, if its film is polarised, if it holds a molecule of N₂, or if it partly crystallised. A cell of the glass fails for either of the last two reasons, and also counts as partly crystallised if neighbouring cations' bond-order vectors q₆ overlap by over 0.5 on average. One with a bond between two anions is also run in r²SCAN on 2×2×2 k-points, and fails unless it has a gap of at least 0.5 eV there. Any that fail several tests are counted under only one. The method's own check against measurements was made without these tests. A film counts as polarised if its ions' formal charges, such as −2 for O, add up to a dipole of over 15 e Å, or if its potential varies by over 1 eV with depth. That potential is r²SCAN's at the atoms, less the bulk glass's, averaged over each of six layers 3 Å deep, and without the part that the two surfaces share in the median of this design's films. In 1 of the 6 cells of the glass that count, the conduction edge passes over a different number of empty levels in the snapshot than at rest, so its shift with the vibrations is partly a change of level. The optical permittivity is from r²SCAN in VASP.", "check_against_measurements": {"summary": "This method failed its check, against 20 barriers for holes by photoemission on MoS₂ and WS₂ of one or more layers. A change of insulator was 1.31 eV off (root mean square), where 0.5 was allowed and predicting no change gives 1.28. The values were 1.0 eV off, and the worst, one each of TiO₂ and ZnO, 2.5 eV. Three changes of channel on silica were 0.95 eV off, against 0.57. Six conduction edges by internal photoemission were from 0.4 eV too low to 1.4 eV too high. These figures are from before hydrogen was tethered to the anions in the melt. The channel's gap, which the barrier for electrons subtracts, is unchecked, as are the density, the permittivity and the bonds.", "properties": {}}, "caveats": ["A stack has a gap if r²SCAN gives it over 0.3 eV at its one k-point. The others are averaged in, and the mean is unsound if they are the majority.", "By our own rule, a cell is partly crystallised if its cations' strongest Bragg peak is over half a perfect crystal's. Glassy ones have 0.15 to 0.4 of it, and some lie between.", "The hybrid's gaps of these glasses can miss those of real films by about 2 eV either way. Silica's is 9.9 eV against a measured 8.9 (Afanas'ev and Stesmans, 2000).", "The quick quench leaves defects in some films, such as molecules of water, or silicon with under four anions."], "caution": "Some of these results are doubtful; see the notes after them.", "percent_of_stacks_with_a_gap": 100.0, "channel_gap_ev": 2.09, "values": {"electron_barrier_ev": 3.262, "hole_barrier_ev": 4.68, "insulator_gap_ev": 10.032, "density_g_cm3": 1.621, "optical_permittivity": 1.967}, "standard_errors_of_sampling": {"electron_barrier_ev": 0.221, "hole_barrier_ev": 0.293, "insulator_gap_ev": 0.179, "density_g_cm3": 0.038, "optical_permittivity": 0.021}, "standard_deviation_between_stacks_ev": 0.572, "with_the_glass_edges_from": {"r2scan": {"electron_barrier_ev": 2.17, "hole_barrier_ev": 1.863}, "hse06": {"electron_barrier_ev": 2.339, "hole_barrier_ev": 2.772}, "dielectric_dependent_pbe0_at_rest": {"electron_barrier_ev": 3.464, "hole_barrier_ev": 4.999}}, "tests_of_the_structures": {"stacks": {"calculated": 16, "passed": 7, "polarised": 9}, "cells_of_the_glass": {"calculated": 6, "passed": 6}}, "estimate_for_four_sheets": {"how": "No such stack was calculated. Four free sheets' edges are placed by the potentials at their outermost sheet's atoms, in the monolayer's line-up. They are from a 6×6 k-mesh, which can widen the gap by about 0.1 eV.", "electron_barrier_ev": 3.297, "hole_barrier_ev": 5.061, "channel_gap_ev": 1.674}, "definitions": "The barrier for holes is the channel's valence edge less the insulator's, and that for electrons is the insulator's conduction edge less the channel's. By our own rule, the glass's valence edge passes over one filled level for every 20 anions, which in oxides usually puts it 0.2 to 0.7 eV under the highest, and with nitrogen can put it further. Its conduction edge passes over up to as many empty levels that are spread over fewer than ten atoms.", "notes_on_the_results": {"caveats": ["The barriers rest on the dipoles of the film's faces, which the potential and the assumed amount of hydrogen set, and the standard errors leave that out. The potential feels no long-range field, and nothing keeps a film unpolarised. So a stack's barriers are for the film's middle, between faces whose own can differ by up to 1 eV in the stacks that count. An insulator that is grown on a sheet may meet it quite differently, and its screening of the sheet's gap isn't included."]}, "run_times": ["r²SCAN and HSE06 on the channel in our DFT code, 2 runs (3 to 12 atoms): 22 to 28 s each on 16 vCPUs (AMD EPYC, Intel Xeon).", "melt, quench and vibrations of the glass with PET-MAD, 6 runs (130 atoms): 1,109 to 1,446 s each on 4 vCPUs (Intel Xeon).", "r²SCAN relaxation of the glass in our DFT code, 6 runs (130 atoms): 233 to 2,054 s each on 16 vCPUs (AMD EPYC, Intel Xeon).", "levels of the glass in our DFT code, once with HSE06 and twice with dielectric-dependent PBE0, 6 runs (130 atoms): 219 to 491 s each on 16 vCPUs (AMD EPYC, Intel Xeon).", "melt and quench of the film with PET-MAD, 16 runs (157 atoms): 1,131 to 3,409 s each on 4 vCPUs (AMD EPYC, Intel Xeon).", "relaxation of the sheet on the film with PET-MAD and D3, 16 runs (193 atoms): 766 to 889 s each on 4 vCPUs (AMD EPYC).", "r²SCAN+rVV10 relaxation of the stack in our DFT code, 16 runs (193 atoms): 57 to 166 s each on 16 vCPUs (AMD EPYC, Intel Xeon)."]}